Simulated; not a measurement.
{"formula": "CaCoNiP2", "space_group": "I-4m2", "property": "relaxed structure and formation energy", "method": {"name": "r²SCAN", "program": "dft", "known_error": "On magnetic metals in our tests, it missed measured formation enthalpies by 0.08 eV per atom and volumes by 2% on average. Its competing phases and elements may have used any of our builds. Put on one zero, their energies agreed within 0.13 meV per atom in nine of ten, but about one magnetic run in fifty ended in another state."}, "notes": ["A learned potential took the relaxation's first steps, and DFT finished it. No distortion of lower symmetry was looked for, except any that an order of spins or orbitals brings, so the crystal may be unstable against one.", "The hull is built from a list of measured and predicted phases of these elements, in the same method. Most of those were relaxed by a learned potential and then loosely by DFT, which in a few left the potential's cell as it was.", "In our tests the cohesive energies of 22 transition metals missed by 0.4 eV per atom on average, and a compound carries its elements' errors in proportion.", "The states at the Fermi level are averaged over about 0.1 eV.", "Our list of phases has no other structure of this formula, so none was compared.", "r²SCAN puts the magnetic metals Cr, Fe and Co too low in energy beside many of their compounds, so one that has been made can seem unstable, most of all where that element is among its competing phases. In our tests, the formation energies of CoSb, Co₂P, Zr₂Co, HfCo₂, FeGe, FeSi and Cr₃Si lay about 0.1 to 0.2 eV per atom above measured ones, but those of Pt's alloys with Cr or Fe (CrPt₃, FePt, FePt₃ and Fe₃Pt) lay about as far below.", "r²SCAN can give a metal moments that are too large, or that the real one lacks, and can choose the wrong order."], "structure": {"cell": {"a": 3.851, "c": 9.488}, "sites": [["Ca", "2a", 0, 0, 0], ["Co", "2c", 0, 0.5, 0.25], ["Ni", "2d", 0, 0.5, 0.75], ["P", "4e", 0, 0, 0.3753]], "relaxed_in": "r²SCAN", "before_relaxation": {"source": "a calculated one from the Open Quantum Materials Database", "space_group": "I-4m2", "cell": {"a": 3.867, "c": 9.44}, "sites": [["Ca", "2a", 0, 0, 0], ["Co", "2c", 0, 0.5, 0.25], ["Ni", "2d", 0, 0.5, 0.75], ["P", "4e", 0, 0, 0.3742]]}}, "values": {"formation_energy_eV_per_atom": -0.885, "energy_above_hull_meV_per_atom": 8, "cohesive_energy_eV_per_atom": 4.53, "band_gap_eV": 0.0, "states_at_fermi_level_per_eV_per_atom": 0.27, "unenhanced_sommerfeld_coefficient_mJ_per_K2_per_mol_of_atoms": 0.63, "density_g_per_cm3": 5.19, "volume_Å3_per_atom": 14.07, "magnetic_order": "antiferromagnetic", "kind_of_order_is_decided_in_this_method": true, "net_moment_μB_per_formula_unit": 0.0, "dimensions_of_bonding": 3, "is_polar": false, "nearest_neighbours_Å": {"Co–P": 2.26, "Ni–P": 2.26, "Ca–P": 2.97}, "neighbours": {"Ca": "8 P at 2.97 Å [2 more P at 3.56 Å]", "Co": "4 P at 2.26 Å and 4 Ni at 2.72 Å [CoP₄ tetrahedron, angles 106 to 117°]", "Ni": "4 P at 2.26 Å and 4 Co at 2.72 Å [NiP₄ tetrahedron, angles 106 to 117°]", "P": "2 Co at 2.26 Å, 2 Ni at 2.26 Å, 1 P at 2.37 Å and 4 Ca at 2.97 Å"}, "shortest_distances_of_other_pairs_Å": {"Ca–Co": 3.06, "Ca–Ni": 3.06, "Ca–Ca": 3.85, "Co–Co": 3.85, "Ni–Ni": 3.85}, "lowest_mixture_of_other_formulas": [{"formula": "CaCo2P2", "space_group": "I4/mmm", "share_of_atoms": 0.5, "formation_energy_eV_per_atom": -0.858, "structure_is_from": "the Materials Project"}, {"formula": "CaNi2P2", "space_group": "I4/mmm", "share_of_atoms": 0.5, "formation_energy_eV_per_atom": -0.927, "structure_is_from": "the Materials Project"}], "energy_above_that_mixture_meV_per_atom": 8}, "notes_on_the_results": {"notes": ["Through its 8 P, Ca shares faces with 4 Ca, edges with 4 Ca, 4 Co and 4 Ni, and corners with 8 Co and 8 Ni. Through its 4 P, Co shares edges with 4 Ca and 4 Ni, and corners with 8 Ca and 4 Co (Co–P–Co 117°). Through its 4 P, Ni shares edges with 4 Ca and 4 Co, and corners with 8 Ca and 4 Ni (Ni–P–Ni 117°).", "The formation energy is relative to fcc Ca, ferromagnetic fcc Co (lower in r²SCAN than its usual form), ferromagnetic fcc Ni and black P (measured enthalpies usually start from red P or else from white P, which lies higher).", "Its electrons could fill whole bands, but these overlap the next by at least 1.92 eV."]}, "run_times": {"relaxation_and_ground_state": ["The learned potential PET-OMat, first guess at the structure, which DFT may not use (5 atoms): 7 s on 4 vCPUs (Intel Xeon).", "r²SCAN single point, 11 runs: from 11 s (5 atoms, 147 k-points, spin-polarised) to 70 s (20 atoms, 128 k-points, spin-polarised, light settings) on 4 vCPUs (Intel Xeon), summing to 5.8 min.", "r²SCAN single point, 4 runs (spin-polarised): from 7 s (10 atoms, 288 k-points, light settings) to 44 s (20 atoms, 144 k-points, light settings) on 16 vCPUs, summing to 82 s.", "r²SCAN relaxation (5 atoms, 512 k-points, spin-polarised, 6 steps): 34 s on 4 vCPUs (Intel Xeon).", "r²SCAN relaxation, 2 runs (spin-polarised, 6 steps): 8 s (10 atoms, 256 k-points) and 30 s (20 atoms, 392 k-points) on 16 vCPUs (AMD EPYC).", "r²SCAN single point with band energies (20 atoms, 392 k-points, bands at 111 k-points, spin-polarised): 35 s on 16 vCPUs (AMD EPYC).", "Together these used 67 vCPU-minutes."]}}